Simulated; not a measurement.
{"fragment": "Ta(CH3O)4(NH2)", "formula": "TaC4H14NO4", "face": "ε-TaN(10-11)", "about": "Part of a network of reactions for the thermal atomic layer deposition of TaN on itself. The slab was cut from the crystal at rev-vdW-DF2's lattice (a = 5.210, c = 2.913 Å), and is 9.2 Å thick, with its lowest 58% of atoms held and N outermost. In rev-vdW-DF2 it had the lowest surface energy of 12 endings with the film's own formula, of 4 low-index faces that aren't polar, each in its smallest cell. In rev-vdW-DF2's tests of this slab with Cl, CO and an adatom, a finer k-mesh than the energies' moved an energy of adsorption by up to 0.02 eV (0.7%), a wider cell (where the site was the same) by 0.006 eV (0.3%), and more held layers by 0.03 eV (1.1%), where the percentages are of those energies' mean size. Vibrations are taken on a rigid slab, so by the reduced mass the stretch of a bond to one of its N, other than H's, can be a quarter or more too low. The film is taken to be this form of the crystal, though it may grow in another, or be amorphous.", "method": "Plane-wave PAW DFT. rev-vdW-DF2 made the structures and vibrations, from starts that learned potentials proposed, and r²SCAN+rVV10, optB88-vdW and RPBE are single points on those structures. optB88-vdW is close kin to rev-vdW-DF2, so their agreement shows little, and RPBE has no dispersion, so it binds large fragments too weakly. A star marks what is adsorbed. Each fragment is alone in its cell on a clean face, where a film that grows is crowded and rough. Energies are electronic, with no zero-point energy unless they say so. The slab is Ta84N84, with its lowest 98 atoms held, in a cell of 1.96 nm² by 27.5 Å, with a dipole correction. Its k-mesh is 2×2 shifted for structures and 2×2 shifted for energies, which are extrapolated from a Gaussian smearing of 0.2 eV. Each energy had a search for lower electronic states. rev-vdW-DF2's also tested for a magnet, and the other methods have spin only where it found one. Free molecules and solids were relaxed in rev-vdW-DF2 too, in cells and meshes of their own, and each method has one cutoff for them and the slab. Atoms count as bonded within 1.22 times the sum of their covalent radii plus 0.1 Å, and hollows of different stacking aren't told apart. Wavenumbers are with the slab held still, so by the reduced mass the stretch of a bond to one of its atoms is too low, by up to about half where that atom is much the lighter.", "search": "The learned potential PET-MAD relaxed 112 starts, which were made by docking it at random sites. It then tried 96 changes to the lowest. Another learned potential relaxed 144 more starts. DFT relaxed 5 of the proposed structures.", "known_errors": ["Against 9 binding energies of H, O and small molecules on Ru, Rh and Ir, derived from measurements, the mean absolute error was 0.33 eV (29% of the mean size) in rev-vdW-DF2, 0.49 (43%) in r²SCAN+rVV10, 0.33 (29%) in optB88-vdW and 0.29 (25%) in RPBE. In rev-vdW-DF2, all of them were too strong. RPBE's error is mostly that of NH₃ and two alkanes, which it binds too weakly or not at all. In rev-vdW-DF2, 7 differences between them of over 0.2 eV (0.61 on average) were 25% off, and 100% had the right sign. So rev-vdW-DF2 missed our pass mark (0.2 eV and 25%, with differences under 50% off and 85% right in sign). Trends between faces are barely tested. No measured case had a halogen, a precursor or a large ligand, or was on Mo or a compound.", "In all 26 whole reactions that were checked against tabulated enthalpies (of metal halides, carbonyls and RuO₄), all four methods put the way from the gaseous precursor to the film too far uphill, by a mean 1.6 to 1.9 eV a molecule (47% to 57% of the mean size). Their spread doesn't show this error, and how it's shared among the steps is unknown.", "A random 75 early fragments were searched again, about three times as hard and from another seed. In rev-vdW-DF2 that found a state over 0.1 eV lower (3% of a mean formation energy) in 6 of them, by at most 0.8 eV. The larger ones among them had had about 50 to 65 starts on PET-MAD, where later ones have 112."], "first_starts_that_became_something_else_on_PET-MAD": {"Ta(CH3O)3(NH2)* + CH3O*": 18, "Ta(CH3O)4* + NH2*": 13, "Ta(CH3O)2(NH2)* + 2 CH3O*": 1}, "formation_energy_eV": {"reaction": "Ta(solid) + 4 CH4(g) + 4 H2O(g) + NH3(g) → Ta(CH3O)4(NH2)* + 6.5 H2(g)", "rev-vdW-DF2": -3.42, "r²SCAN+rVV10": -3.65, "optB88-vdW": -4.02, "RPBE": 0.38, "range": "4.40 eV, 153% of their mean size (0.60 eV without RPBE)", "signs": "differ, but only by RPBE's"}, "in_rev-vdW-DF2": {"bonded": "Ta to 2 N and 4 Ta; O to 2 Ta; O to 1 Ta (×2); N to 1 Ta", "bonds_to_the_slab_Å": {"Ta1–N(s)": [2.05, 2.23], "Ta1–Ta(s)": [2.98, 2.99, 3.02, 3.54], "O11–Ta(s)": [2.14, 2.24], "O16–Ta(s)": [2.22], "O21–Ta(s)": [2.07], "N22–Ta(s)": [2.21]}, "own_bonds_Å": {"Ta1–O6": 1.94, "C2–O6": 1.41, "C7–O11": 1.44, "Ta1–O16": 2.15, "C12–O16": 1.43, "Ta1–O21": 2.09, "C17–O21": 1.44, "Ta1–N22": 2.23}, "bader_charge_e": -0.72, "bader_charges_e": {"Ta1": 2.35, "C2": 0.53, "O6": -1.13, "C7": 0.44, "O11": -1.19, "C12": 0.49, "O16": -1.17, "C17": 0.47, "O21": -1.16, "N22": -1.21}, "work_function_eV": {"clean": 4.27, "with_it": 3.56}, "d_band_centre_of_the_bonded_atoms_when_clean_eV": 0.92, "largest_move_of_a_slab_atom_Å": 0.19, "wavenumbers_cm-1": "47 73 81 83 99 108 113 121 148 152 157 165 176 183 190 207 216 232 251 266 291 317 344 368 378 383 421 473 477 490 638 741 775 963 978 1020 1069 1116 1122 1127 1127 1127 1139 1146 1150 1403 1406 1409 1411 1418 1422 1426 1432 1437 1439 1443 1447 1489 2838 2888 2899 2939 2939 2944 2960 2963 2989 3002 3015 3026 3327 3433", "poses_and_their_eV_above_it_on_the_structures_mesh": [["Ta to 2 N and 4 Ta; O to 2 Ta; O to 1 Ta (×2); N to 1 Ta", 0.0], ["Ta to 1 N and 4 Ta; O to 1 Ta (×2); N to 1 Ta", 0.07], ["Ta to 2 N and 4 Ta; O to 1 Ta (×2); O to 2 Ta; N to 1 Ta", 0.2]], "structure_Å": "Ta1 0.00 0.00 1.18; C2 0.10 -1.05 4.16; H3 -0.49 -0.76 5.05; H4 1.15 -0.72 4.31; H5 0.09 -2.15 4.07; O6 -0.46 -0.46 3.01; C7 -3.02 -1.52 1.72; H8 -4.01 -1.97 1.52; H9 -3.06 -0.96 2.67; H10 -2.28 -2.33 1.82; O11 -2.64 -0.63 0.66; C12 -2.04 2.12 2.48; H13 -3.10 1.82 2.40; H14 -1.60 1.69 3.38; H15 -2.01 3.23 2.54; O16 -1.32 1.69 1.33; C17 1.31 2.49 2.61; H18 0.54 3.25 2.40; H19 1.06 1.96 3.54; H20 2.29 2.97 2.69; O21 1.37 1.53 1.53; N22 1.89 -1.15 1.47; H23 1.79 -2.02 2.00; H24 2.67 -0.62 1.85; Ta(s) -1.52 -0.95 -1.25; Ta(s) -1.87 2.33 -0.72; Ta(s) 1.81 -1.39 -0.73; N(s) -0.41 0.87 -0.83; Ta(s) 1.58 1.91 -0.49; N(s) -0.13 -1.76 0.13; Ta(s) -4.26 0.13 -0.52"}, "doubts": ["Some of these results are doubtful; see the notes after them."], "notes_on_the_results": {"doubts": ["In DFT 1 of its 5 starts didn't stay whole, and the lowest of those became Ta(CH3O)3(NH2)* + CH3O*, so this minimum may be a high and short-lived one, whose energy is no guide to how strongly the face binds it."]}, "run_times": ["a search for a fragment's poses with the learned potential PET-MAD (192 atoms): 2,387 s on 16 vCPUs (AMD EPYC).", "relaxations with a learned potential, and not DFT (192 atoms): 60 s on one shared H100.", "rev-vdW-DF2 relaxation of a slab, 6 runs (168 to 192 atoms): 202 to 4,539 s each on 16 vCPUs (AMD EPYC, Intel Xeon).", "a run of the DFT code that needed more memory, 3 runs (168 to 192 atoms): 312 to 661 s each on 16 vCPUs (AMD EPYC, Intel Xeon).", "rev-vdW-DF2 single point on a slab, with a search for lower electronic states, 3 runs (168 to 192 atoms): 664 to 890 s each on 32 vCPUs (AMD EPYC, Intel Xeon).", "r²SCAN+rVV10 single point on a slab, with a search for lower electronic states, 2 runs (168 to 192 atoms): 1,000 to 1,150 s each on 16 vCPUs (Intel Xeon).", "optB88-vdW single point on a slab, with a search for lower electronic states, 2 runs (168 to 192 atoms): 496 to 615 s each on 16 vCPUs (Intel Xeon).", "RPBE single point on a slab, with a search for lower electronic states, 2 runs (168 to 192 atoms): 240 to 431 s each on 16 vCPUs (AMD EPYC, Intel Xeon).", "rev-vdW-DF2 single point on a slab, with a search for lower electronic states (168 atoms): 192 s on 16 vCPUs (AMD EPYC).", "rev-vdW-DF2 force constants of an adsorbate by finite differences in the DFT code, 4 runs (192 atoms): 4,769 to 13,085 s each on 16 vCPUs (AMD EPYC, Intel Xeon)."]}